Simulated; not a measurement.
{"formula": "MgS", "space_group": "F-43m", "property": "relaxed structure and ground state", "method": {"name": "r²SCAN+rVV10", "program": "dft", "in_general": "The crystal is relaxed with density functional theory in a plane-wave PAW code, using r²SCAN+rVV10, with spin. That is r²SCAN, a meta-GGA functional, with the nonlocal rVV10 term for dispersion forces. DFT starts from a learned potential's guess (PET-MAD or PET-OMat) where that lies near the starting structure, and from the starting structure too where the guess goes far. A few collinear magnetic orders are tried wherever a moment survives, and the relaxation keeps the starting symmetry unless such an order lowers it. All this is at 0 K, for perfectly ordered crystals, without zero-point energy, spin–orbit coupling or a Hubbard U."}, "structure": {"cell": {"a": 5.647}, "sites": [["Mg", "4a", 0, 0, 0], ["S", "4c", 0.25, 0.25, 0.25]], "relaxed_in": "r²SCAN+rVV10", "starting_structure": "a calculated one from the Open Quantum Materials Database", "before_relaxation": {"space_group": "F-43m", "cell": {"a": 5.68}, "sites": [["Mg", "4a", 0, 0, 0], ["S", "4c", 0.25, 0.25, 0.25]]}}, "values": {"volume_Å3_per_atom": 22.51, "density_g_per_cm3": 2.08, "formation_energy_eV_per_atom": -1.641, "cohesive_energy_eV_per_atom": 4.09, "band_gap_eV": 4.11, "least_direct_gap_eV": 4.11, "magnetic_order": "none"}, "notes_on_the_results": {"notes": ["Relaxed MgS: space group F-43m, 2 atoms in the primitive cell, 22.51 Å³ per atom, 2.08 g/cm³", "Neighbours: Mg has 4 S at 2.45 Å [MgS₄ tetrahedron]. S has 4 Mg at 2.45 Å. The shortest Mg–Mg distance is 3.99 Å.", "Formation energy: −1.641 eV per atom, from hcp Mg (space group P6_3/mmc) and orthorhombic S₈ (space group Fddd).", "Magnetism: no moments survive from a start with parallel spins.", "Band gap (r²SCAN+rVV10): 4.11 eV, direct, at Γ."]}, "run_times": {"this_calculation": ["r²SCAN+rVV10 single point, 2 runs (2 atoms): 6 s (6×6×6 k-mesh, spin-polarised) and 7 s (1,024 k-points) on 4 vCPUs.", "r²SCAN+rVV10 relaxation (2 atoms, 6×6×6 k-mesh, 4 steps): 4 s on 4 vCPUs (AMD EPYC 9R45).", "r²SCAN+rVV10 single point with band energies, 2 runs (2 atoms, 6×6×6 k-mesh): 3 s (bands at 68 k-points) and 3 s (bands at 9 k-points) on 4 vCPUs (Intel Xeon).", "Together these used 92 vCPU-seconds."]}}